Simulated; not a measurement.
{"formula": "InTaO4", "space_group": "P2/c", "property": "an insulator's gap by self-consistent GW, the same whatever the starting functional", "method": {"name": "QSGW, starting from the crystal as relaxed in r²SCAN", "program": "VASP 6.6.1; our DFT code", "as_run": ["QSGW, by VASP on top of our DFT code's G₀W₀, on the structure that r²SCAN relaxed in our DFT code, without spin–orbit coupling or phonons. Starting from HSE06, the levels and orbitals are iterated in both G and the screening."], "by_quantity": ["band gap, least direct gap: QSGW"], "in_general": "Quasiparticle self-consistent GW iterates the levels and orbitals until they reproduce themselves, so it doesn't depend on the starting functional. Its screening lacks the attraction between electrons and holes and is too weak, so its gaps were 0.55 eV wider than measured ones on average over 154 crystals (Großmann and colleagues, 2025). Spin–orbit coupling and phonons, which both narrow gaps, are left out. Our DFT code calculates the first step and VASP the further cycles. Our own scripts extrapolate the first step in plane waves and k-points, add the cycles' change, corrected for their coarse mesh, and interpolate onto denser bands."}, "notes": ["QSGW, by VASP on top of our DFT code's G₀W₀, on the structure that r²SCAN relaxed in our DFT code, without spin–orbit coupling or phonons. Starting from HSE06, the levels and orbitals are iterated in both G and the screening."], "structure": {"cell": {"a": 4.843, "b": 5.799, "c": 5.168, "beta": 91.31}, "sites": [["In", "2e", 0, 0.1772, 0.25], ["Ta", "2f", 0.5, 0.6733, 0.25], ["O", "4g", 0.2404, 0.1202, 0.5994], ["O", "4g", 0.2856, 0.3969, 0.0633]], "relaxed_in": "r²SCAN", "starting_structure": "a measured one from the Crystallography Open Database"}, "values": {"band_gap_by_QSGW_in_eV": 6.9, "least_direct_gap_by_QSGW_in_eV": 7.1}, "notes_on_the_results": {"notes": ["Band gap by QSGW: 6.90 eV, indirect, from a point near k = (0.33, 0, −0.26) to a point near k = (0.13, 0, 0.45). The least direct gap is 7.10 eV, at a point near k = (0.09, 0, 0.4). Here k is in the reciprocal axes of the conventional cell.", "Between the two edge states HSE06 gives a gap of 5.33 eV, one step of GW from it gives 6.13 and QSGW gives 6.90.", "Spin–orbit coupling changes r²SCAN's gap by under 0.02 eV, which isn't included."], "on_the_method": {"caveats": ["The numerical error is about ±0.11 eV, its largest part from the first step's extrapolations."], "uncertainty_of_the_calculation": {"band gap": "0.11 eV"}}}, "run_times": {"this_calculation": ["Our DFT code, G₀W₀@HSE06 quasiparticle energies with their ground state (12 atoms, 16 k-points, 379 bands, 100 eV screening cutoff): 10 min on 4 vCPUs (Intel Xeon).", "Our DFT code, G₀W₀@HSE06 quasiparticle energies with their ground state (12 atoms, 32 k-points, 379 bands, 100 eV screening cutoff): 6.4 min on 16 vCPUs (AMD EPYC).", "Our DFT code, G₀W₀@r²SCAN quasiparticle energies with their ground state, 3 runs (12 atoms, 4 k-points): from 18 s (379 bands, 100 eV screening cutoff) to 5.7 min (770 bands, 165 eV screening cutoff) on 4 vCPUs, summing to 8.7 min.", "Our DFT code, G₀W₀@r²SCAN quasiparticle energies with their ground state (12 atoms, 4 k-points, 1,453 bands, 260 eV screening cutoff): 3.6 min on 16 vCPUs (AMD EPYC).", "Our DFT code, r²SCAN single point with band energies, 2 runs (12 atoms, 72 k-points): 5 s (bands at 9 k-points) and 11 s (bands at 5 k-points) on 4 vCPUs (Intel Xeon).", "Our DFT code, r²SCAN+SOC single point with band energies (12 atoms, 72 k-points, with a search for the band edges over many further k-points): 1.9 min on 16 vCPUs (AMD EPYC)."]}}